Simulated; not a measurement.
{"formula": "Rh2PtSb", "space_group": "Immm", "property": "orbital make-up of the electronic states", "method": {"name": "r²SCAN, with Löwdin's projections of the states", "program": "our DFT code", "known_error": "In our tests on 61 crystals, our DFT code and VASP agreed within 0.05 eV on a centre and 1 point on a share nine times in ten, but another choice of orbitals often changes a share by 10 to 60% of itself, and typically moves a centre by 0.1 eV, or by 0.3 for an early metal's d and 0.7 for a metal's p."}, "notes": ["Our DFT code projects the states on free atoms' orbitals, made orthogonal by Löwdin's method, and our own script averages over energy, so counts and shares are approximate.", "A shell's centre is the mean energy of the middle 80% of its filled states, over all its element's atoms, and its marks are the means around their 10% and 90% points. Its count includes its share of the bonds, so a formally empty shell has one too.", "Energies are from the Fermi level, and states are counted down to −12 eV, or −17 for Sb 5s and Sb 5p. A shell may have gaps between its marks, so its centre is a mean and needn't be a level. Weight in a distant band can pull a mark far out, and the centre too.", "Densities of states are of both spins, and are converged to about 5%, except beside narrow peaks and in dips. Those at the Fermi level are averaged over about 0.1 eV, so beside a steep edge they take in its tail.", "The rest of the states lies in shells that aren't named, such as most elements' outer s, or in no orbital, as between the atoms. Most metals' empty p shells aren't projected on, so their neighbours' counts and shares take in part of that weight.", "These states are calculated without spin–orbit coupling, which would split Pt 5d and Sb 5p."], "caution": "The crystal's structure or ground state is in some doubt; see the notes after the results.", "structure": {"cell": {"a": 4.009, "b": 4.2, "c": 7.438}, "sites": [["Rh", "4i", 0, 0, 0.2601], ["Pt", "2b", 0, 0.5, 0.5], ["Sb", "2d", 0.5, 0, 0.5]], "relaxed_in": "r²SCAN", "starting_structure": "a calculated one from the Alexandria database"}, "values": {"filled_shells": {"Rh 4d": {"electrons_per_atom": 8.4, "centre_eV": -2.62, "lower_mark_eV": -5.3, "upper_mark_eV": -0.6}, "Pt 5d": {"electrons_per_atom": 9.1, "centre_eV": -3.33, "lower_mark_eV": -5.6, "upper_mark_eV": -0.8}, "Sb 5s": {"electrons_per_atom": 1.5, "centre_eV": -10.9, "lower_mark_eV": -11.9, "upper_mark_eV": -4.9}, "Sb 5p": {"electrons_per_atom": 3.1, "centre_eV": -5.24, "lower_mark_eV": -7.1, "upper_mark_eV": -1.9}}, "states_at_the_fermi_level_per_eV_per_atom": 1.09, "mean_states_per_eV_per_atom_in_ranges_from_the_fermi_level": {"−1.5 to 0 eV": 1.16, "−0.3 to 0 eV": 1.3, "0 to 0.3 eV": 0.73, "0 to 1.5 eV": 0.57}, "shares_at_the_fermi_level_percent": {"Rh 4d": 65, "Pt 5d": 27, "Sb 5p": 4, "Sb 5s": 1, "the rest": 3}, "states_at_the_fermi_level_per_eV_per_atom_of_its_element": {"Rh 4d": 1.41, "Pt 5d": 1.17, "Sb 5s": 0.027, "Sb 5p": 0.19}}, "ground_state": {"method": "r²SCAN", "program": "our DFT code", "energy_above_hull_meV_per_atom": 89, "magnetic_order": "none"}, "notes_on_the_results": {"notes": ["Within 1.5 eV of the Fermi level the density of states, per eV and atom and averaged over about 0.1 eV, is highest (2.03) at −1.40 eV. It stays above half of that from −2.53 to −1.02 eV, which reaches beyond those 1.5 eV. Within 1.5 eV of the Fermi level it is lowest (0.36) at the upper end of that range.", "The remaining notes are on the crystal's structure and ground state.", "Another structure of this formula, one from Alexandria in space group P4/mmm, lies 75 meV per atom below the crystal."]}, "run_times": {"this_property": ["Our DFT code, r²SCAN single point with density of states (4 atoms, 10×10×10 k-mesh, 19×19×19 k-mesh for the density of states): 22 s on 16 vCPUs (Intel Xeon)."]}}